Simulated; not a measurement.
{"formula": "Zr3ZnAl2", "space_group": "P4/mmm", "property": "orbital make-up of the electronic states", "method": {"name": "r²SCAN, with Löwdin's projections of the states", "program": "our DFT code", "known_error": "In our tests on 61 crystals, our DFT code and VASP agreed within 0.05 eV on a centre and 1 point on a share nine times in ten, but another choice of orbitals often changes a share by 10 to 60% of itself, and typically moves a centre by 0.1 eV, or by 0.3 for an early metal's d and 0.7 for a metal's p."}, "notes": ["Our DFT code projects the states on free atoms' orbitals, made orthogonal by Löwdin's method, and our own script averages over energy, so counts and shares are approximate.", "A shell's centre is the mean energy of the middle 80% of its filled states, over all its element's atoms, and its marks are the means around their 10% and 90% points. Its count includes its share of the bonds, so a formally empty shell has one too.", "In our tests against measurement (in arXiv:1505.05245 and arXiv:2007.11150), r²SCAN put the d states of Zn and Cd 1.6 to 3.2 eV too high.", "Energies are from the Fermi level, and states are counted down to −17 eV. A shell may have gaps between its marks, so its centre is a mean and needn't be a level. Weight in a distant band can pull a mark far out, and the centre too.", "Densities of states are of both spins, and are converged to about 5%, except beside narrow peaks and in dips. Those at the Fermi level are averaged over about 0.1 eV, so beside a steep edge they take in its tail.", "The rest of the states lies in shells that aren't named, such as most elements' outer s, or in no orbital, as between the atoms. Most metals' empty p shells aren't projected on, so their neighbours' counts and shares take in part of that weight."], "values": {"filled_shells": {"Zr 4d": {"electrons_per_atom": 3.3, "centre_eV": -1.76, "lower_mark_eV": -4.7, "upper_mark_eV": -0.3}, "Zn 3d": {"electrons_per_atom": 9.9, "centre_eV": -7.28, "lower_mark_eV": -7.5, "upper_mark_eV": -7.1}, "Al 3p": {"electrons_per_atom": 2.2, "centre_eV": -2.73, "lower_mark_eV": -6.0, "upper_mark_eV": -0.9}}, "states_at_the_fermi_level_per_eV_per_atom": 0.93, "mean_states_per_eV_per_atom_in_ranges_from_the_fermi_level": {"−1.5 to 0 eV": 0.73, "−0.3 to 0 eV": 0.71, "0 to 0.3 eV": 0.79, "0 to 1.5 eV": 0.55}, "shares_at_the_fermi_level_percent": {"Zr 4d": 77, "Al 3p": 11, "the rest": 12}, "states_at_the_fermi_level_per_eV_per_atom_of_its_element": {"Zr 4d": 1.43, "Zn 3d": 0.026, "Al 3p": 0.3}}, "structure": {"cell": {"a": 3.048, "c": 12.214}, "sites": [["Zr", "1a", 0, 0, 0], ["Zr", "2g", 0, 0, 0.3384], ["Zn", "1d", 0.5, 0.5, 0.5], ["Al", "2h", 0.5, 0.5, 0.1701]], "relaxed_in": "r²SCAN", "starting_structure": "a calculated one from the Alexandria database"}, "ground_state": {"method": "r²SCAN", "program": "our DFT code", "energy_above_hull_meV_per_atom": 74, "magnetic_order": "none"}, "notes_on_the_results": {"notes": ["Within 1.5 eV of the Fermi level the density of states, per eV and atom and averaged over about 0.1 eV, is highest (1.08) at −1.15 eV. It stays above half of that from −2.88 to −0.73 eV, which reaches beyond those 1.5 eV. Within 1.5 eV of the Fermi level it is lowest (0.39) at +0.80 eV."]}, "run_times": {"this_property": ["Our DFT code, r²SCAN single point with density of states (6 atoms, 432 k-points, 2,646-point k-mesh for the density of states): 23 s on 4 vCPUs (AMD EPYC)."]}}